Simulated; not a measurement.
{"formula": "Sr5Sb3F", "space_group": "I4/mcm", "property": "surface energy and band edges", "of": {"face": "(0 0 1)", "termination": "half a plane of SbF, with 2 Sr at 1.59 Å beneath it as cut"}, "method": {"name": "r²SCAN+rVV10 on a slab, with HSE06 for the band edges that are marked so", "program": "dft", "known_error": "In our tests on ten faces, ionisation energies were on average 0.4 eV off in HSE06 and 0.8 in r²SCAN, and up to 1.1 and 1.7 too low (MgO), and seven faces' affinities 0.3 and 0.4 eV off on average, and up to 0.9 and 1.2; the surface energy is untested."}, "notes": ["The band edges are the crystal's own, and leave out the face's states in the gap.", "The cut leaves half of one plane on each side, and a face that ends in a whole plane can have very different values.", "The cut breaks 12.5 Sr–Sb (3.65 to 3.75 Å) and 5.0 Sr–F (2.47 Å) bonds per nm², for the two new faces together.", "The slab is bare and stoichiometric. A learned potential (PET-OMat) chose its cut and starting positions, from which r²SCAN+rVV10 relaxed it, with its middle held. A reconstruction may have been missed.", "The remaining notes are on the crystal's structure and ground state.", "Without spin–orbit coupling, a narrow gap in r²SCAN+rVV10 of a compound of Sb, Te, Hg or Tl can be too wide as well as too narrow.", "With spin–orbit coupling a gap in r²SCAN+rVV10 is usually too narrow, so it needn't be nearer the real one than the gap without."], "structure": {"cell": {"a": 8.93, "c": 14.608}, "sites": [["Sr", "4c", 0, 0, 0], ["Sr", "16l", 0.1497, 0.6497, 0.1412], ["Sb", "4a", 0, 0, 0.25], ["Sb", "8h", 0.3454, 0.8454, 0], ["F", "4b", 0, 0.5, 0.25]], "relaxed_in": "r²SCAN+rVV10", "starting_structure": "a guess, made by putting other elements into another crystal's structure, and relaxing or resizing it with learned potentials", "slab": {"atoms": 54, "thickness_A": 21.9, "surface_cell": {"a": 8.93, "b": 8.93, "gamma": 90.0}}}, "values": {"surface_energy_J_per_m2": 0.8, "ionisation_energy_eV": 3.98, "electron_affinity_eV": 3.03, "ionisation_energy_hse06_eV": 4.07, "electron_affinity_hse06_eV": 2.89, "gap_at_face_eV": 0.62, "filled_surface_states_above_valence_top_eV": 0.11, "empty_surface_states_below_conduction_bottom_eV": 0.22, "tensile_surface_stress_averaged_over_directions_N_per_m": -0.9, "outer_atoms_move_out_from_slab_middle_A": {"Sb": -0.42, "F": -0.1}}, "ground_state": {"method": "r²SCAN+rVV10", "program": "dft", "energy_above_hull_meV_per_atom": 0, "magnetic_order": "none"}, "notes_on_the_results": {"notes": ["The values leave out spin–orbit coupling, which takes the crystal's gap from 0.96 to 0.79 eV, and can move both band edges."]}, "run_times": {"this_property": ["The learned potential PET-OMat, first guess at the structure, which DFT may not use (18 atoms): 7 s on 4 vCPUs (AMD EPYC).", "The learned potential PET-OMat, screening and relaxations of candidate slabs, 3 runs (at most 128 atoms): from 42 s (1 face) to 8.1 min (13 faces) on 16 vCPUs (AMD EPYC), summing to 10 min.", "r²SCAN+rVV10 relaxation in a fixed cell, 10 runs (cell with vacuum): from 25 s (36 atoms, 9 k-points, 5 steps) to 6.3 min (108 atoms, 6 k-points, 7 steps) on 16 vCPUs, summing to 22 min.", "r²SCAN+rVV10 single point, 18 runs: from 13 s (36 atoms, 4 k-points, cell with vacuum) to 4.5 min (90 atoms, 30 k-points, cell with vacuum) on 16 vCPUs, summing to 23 min.", "r²SCAN+rVV10 single point, 2 runs (18 atoms): 26 s (80 k-points) and 31 s (72 k-points) on 4 vCPUs (AMD EPYC).", "r²SCAN+rVV10 single point with band energies, 5 runs (cell with vacuum): from 1.7 min (54 atoms, 16 k-points, bands at 20 k-points) to 8.8 min (108 atoms, 6 k-points, bands at 14 k-points) on 16 vCPUs, summing to 24 min.", "r²SCAN+rVV10 single point with band energies, 2 runs (18 atoms, bands at 1 k-point): 10 s (3×3×3 k-mesh) and 12 s (32 k-points) on 4 vCPUs (AMD EPYC).", "HSE06 single point with band energies (18 atoms, 3×3×3 k-mesh, bands at 4 k-points): 24 s on 16 vCPUs (AMD EPYC).", "HSE06 single point, 4 runs (4 k-points, cell with vacuum): from 60 s (36 atoms) to 7.6 min (72 atoms) on 16 vCPUs (AMD EPYC), summing to 15 min.", "Together these used 25 vCPU-hours.", "These runs were for 5 cuts of its faces together."]}}